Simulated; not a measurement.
{"material": "amorphous SiO₂/largely crystalline HfO₂ with an oxide layer of 75% Nb and 25% Th", "family": "dipole layers between amorphous silica and largely crystalline hafnia", "design": {"dopant": "Nb", "codopant": "Th", "share": 25}, "added_cations_1e14_per_cm2": {"Nb": 5.44, "Th": 1.81}, "method": "Learned potentials made this structure. NEP89 quenched the two films, and PET-MAD relaxed them, and then, with every mass set to 25 u, melted the middle of the stack at 5000 K, held it at 3200 K for 4.5 ps, cooled it to 1400 K in 9 ps and then to 100 K, and relaxed it. r²SCAN at 500 eV (PAW, Γ point, dipole correction) then relaxed it for up to 12 steps, towards 0.12 eV/Å. Atoms tagged 0 stayed where the potentials put them, and those tagged 2 moved as one body. The undoped stacks' and crystalline oxides' values were calculated beforehand in the DFT code, with the same PAW files. A threshold shift is the vacuum step of a blank, which is the same stack with a layer of HfO₂, less this stack's.", "check_against_measurements": "This method missed its check: for six elements, differences between mean shifts were 0.32 V off, where 0.25 was allowed and predicting no change gives 0.44. That supports a large change's direction, and not its size. The other quantities are unchecked. No measured shift was compared for Nb. No measured shift was compared for Th.", "limits": "There is no silicon channel, gate metal or fixed charge, and the layer was put at the interface by hand. The potentials have no explicit long-range electrostatics. PET-MAD's energies favour large dipoles more than r²SCAN's do, so it probably exaggerates differences between layers. The slab's free faces can set its gap. The melt's height is fixed by an assumed volume for each oxide, which the added thickness mostly repeats.", "note": "This is one small glass. Its step scatters from glass to glass by 0.6 to 1.2 V, depending on the layer, so only the mean of many is a prediction. A state's shares are as the DFT code divides it among the atoms, and another division would give other shares.", "zero_of_the_shifts": "The blank only adds HfO₂ to HfO₂, which should shift nothing, yet its vacuum step lies 0.26 ± 0.05 V from that of the stack with no layer, for an unknown cause. So the zero of these shifts is unsure by about that much, and those from the blank were mostly more negative than the measured ones. This layer's mean shift is negative from the blank and positive from the stack with no layer, so the calculation doesn't show which way it moves a threshold.", "threshold_shift_of_all_cells_V": {"mean": -0.131, "standard_error": 0.058, "cells": 126, "mean_from_the_stack_with_no_layer": 0.15}, "r2SCAN": {"vacuum_step_hafnia_less_silica_eV": -2.18, "slab_gap_eV": 3.41, "highest_filled_state_shares": {"O": 0.94, "Si": 0.02, "Hf": 0.01, "Th": 0.02, "Nb": 0.01}, "lowest_empty_state_shares": {"O": 0.31, "Si": 0.0, "Hf": 0.07, "Th": 0.01, "Nb": 0.61}, "threshold_shift_V": 0.558, "largest_force_left_eV_per_angstrom": 0.111, "dopants": {"Nb": {"effective_coordination_number": 4.51, "oxygen_bond_angstrom": 1.904, "share_of_its_oxygens_on_Si": 0.22, "share_of_its_oxygens_on_Hf": 0.63}, "Th": {"effective_coordination_number": 6.16, "oxygen_bond_angstrom": 2.362, "share_of_its_oxygens_on_Si": 0.17, "share_of_its_oxygens_on_Hf": 0.67}}, "Si_O_Si_bridges": 44, "oxygens_on_one_Si": 8, "O_O_bonds": 0}, "structure_from_the_learned_potentials": {"cell_angstrom": [10.5, 10.5, 29.0], "elements": "O Si O Si O O O Si Si Si Si O O O O O O O Si O O O O O O O O Si Si O O O Si Si Si Si O O O O O Si O Si Si O O Si O O O Si Si Si O O Si O O O O O O O O O O Si Si O O Si O O O O Hf O Hf O Hf O O O O O O O Hf O O O O Hf O Hf Hf Hf Hf Hf O O O O O O O O Hf Hf O O O O O O O O Hf Hf O O Hf O Hf O O Hf O Hf O Hf O O Hf O Hf O Hf Hf O Hf O O Th Nb O Nb O O O Th O Nb O Nb O Nb O O O Nb O O O O O O O O O", "tags": "111000110111011110001100110111010010110011110001111000000001000001000001122112111111121221121221221122221211112111222112122222222112112122121122111111111111111111111111111", "positions_angstrom": [[9.098, 6.563, 12.07], [3.559, 2.385, 11.821], [6.566, 2.404, 9.642], [8.991, 2.382, 6.113], [5.299, 9.043, 7.012], [9.316, 6.219, 5.027], [10.148, 0.991, 12.185], [6.823, 9.463, 12.066], [4.609, 7.704, 7.595], [0.395, 4.527, 10.012], [6.466, 1.91, 11.188], [8.102, 9.912, 12.93], [9.418, 9.768, 7.375], [10.189, 3.198, 10.666], [7.431, 5.746, 10.026], [2.223, 7.517, 9.802], [3.889, 5.397, 9.567], [3.86, 3.095, 7.9], [1.38, 1.75, 6.472], [6.755, 5.609, 5.02], [0.846, 5.544, 11.187], [4.699, 7.769, 9.206], [10.026, 8.776, 5.026], [5.055, 3.831, 5.761], [7.407, 2.754, 16.874], [4.88, 8.259, 15.571], [8.08, 2.36, 7.467], [3.694, 6.927, 10.175], [0.23, 6.607, 12.249], [0.788, 8.15, 11.885], [10.437, 7.407, 7.225], [8.823, 1.124, 9.74], [5.292, 5.45, 5.693], [2.692, 6.386, 6.044], [2.613, 0.815, 9.217], [8.342, 5.941, 8.653], [6.565, 5.876, 12.578], [9.798, 5.354, 9.151], [0.071, 2.704, 6.386], [8.96, 0.892, 5.409], [1.726, 4.083, 9.211], [9.318, 1.916, 11.119], [0.843, 6.106, 13.656], [1.228, 8.655, 10.376], [9.948, 10.167, 5.876], [8.339, 5.241, 7.212], [8.464, 3.611, 5.194], [7.576, 1.507, 8.733], [7.147, 8.118, 11.229], [9.623, 8.846, 14.867], [3.344, 1.128, 12.874], [4.161, 2.634, 6.378], [5.199, 0.071, 7.527], [8.218, 5.172, 5.593], [0.951, 0.298, 5.874], [2.693, 2.35, 5.707], [10.4, 7.28, 5.594], [2.547, 5.174, 7.137], [3.906, 0.121, 8.506], [10.317, 8.651, 9.605], [8.208, 7.57, 8.494], [5.4, 6.366, 7.06], [3.919, 6.022, 5.01], [6.625, 0.3, 8.235], [1.715, 1.569, 8.036], [3.086, 1.873, 10.356], [4.995, 1.237, 6.401], [9.597, 8.398, 8.224], [3.162, 4.442, 8.465], [3.12, 7.67, 6.938], [1.366, 6.71, 5.192], [7.571, 6.548, 11.471], [4.093, 6.193, 14.382], [1.807, 9.797, 23.986], [1.808, 6.3, 23.99], [2.39, 5.792, 16.6], [3.715, 4.2, 19.817], [1.805, 2.797, 23.986], [4.553, 0.908, 19.868], [4.864, 4.117, 18.144], [1.444, 1.114, 19.312], [2.915, 10.175, 19.786], [9.963, 1.134, 18.144], [5.521, 6.66, 20.341], [9.94, 5.137, 18.078], [4.212, 4.55, 21.977], [4.48, 8.527, 18.212], [9.461, 4.555, 21.975], [2.957, 8.048, 23.562], [9.147, 1.208, 15.039], [6.84, 7.972, 17.659], [9.465, 8.047, 21.977], [5.47, 9.621, 20.394], [2.954, 1.048, 23.559], [6.732, 1.05, 22.173], [5.576, 9.759, 16.782], [0.371, 9.798, 22.457], [5.622, 6.299, 22.461], [9.996, 8.19, 19.77], [9.032, 1.025, 19.899], [9.458, 1.054, 21.974], [1.487, 4.55, 22.172], [9.498, 9.802, 23.925], [9.496, 2.802, 23.926], [8.646, 6.486, 15.884], [9.5, 6.299, 23.932], [2.098, 2.396, 15.079], [1.534, 7.899, 19.136], [3.456, 8.173, 19.873], [8.985, 4.922, 19.792], [6.736, 4.551, 22.171], [7.449, 4.808, 18.362], [8.307, 6.83, 19.916], [8.241, 9.592, 19.838], [4.208, 1.049, 21.976], [7.059, 6.299, 23.989], [4.249, 9.8, 23.934], [6.313, 0.272, 11.244], [6.748, 8.077, 19.648], [8.203, 1.05, 23.558], [7.34, 9.747, 15.989], [4.249, 6.297, 23.93], [8.208, 8.048, 23.56], [1.492, 8.049, 22.17], [2.954, 4.547, 23.56], [7.055, 2.801, 23.987], [6.739, 8.048, 22.172], [5.618, 2.8, 22.46], [7.058, 9.798, 23.987], [8.527, 4.52, 16.381], [7.785, 3.993, 14.497], [5.62, 9.798, 22.461], [9.721, 8.335, 17.792], [5.424, 2.798, 20.315], [0.369, 2.8, 22.457], [0.16, 6.201, 20.33], [8.206, 4.55, 23.56], [1.483, 1.049, 22.17], [0.318, 1.727, 16.287], [0.371, 6.3, 22.461], [0.153, 2.411, 20.334], [1.364, 5.903, 18.36], [4.214, 8.055, 21.979], [4.245, 2.799, 23.929], [4.591, 6.432, 16.953], [6.163, 4.77, 14.174], [3.943, 7.212, 11.759], [4.21, 7.966, 13.6], [1.851, 10.133, 10.078], [4.266, 0.388, 15.711], [0.956, 0.2, 14.853], [2.339, 4.594, 14.368], [5.71, 1.018, 18.215], [9.655, 0.002, 13.841], [1.894, 4.214, 19.084], [2.831, 0.669, 14.593], [3.368, 6.206, 19.157], [6.53, 3.093, 18.41], [7.896, 2.328, 11.863], [2.756, 3.642, 12.394], [0.242, 10.055, 20.311], [8.578, 8.262, 16.332], [6.292, 5.487, 15.922], [5.181, 2.638, 11.824], [3.03, 2.245, 19.858], [2.89, 9.145, 13.934], [5.641, 9.067, 13.103], [8.008, 2.782, 19.74], [10.275, 3.6, 16.007], [4.728, 3.685, 14.394], [1.888, 1.207, 17.43]]}, "structure_after_r2SCAN": {"cell_angstrom": [10.5, 10.5, 29.0], "elements": "O Si O Si O O O Si Si Si Si O O O O O O O Si O O O O O O O O Si Si O O O Si Si Si Si O O O O O Si O Si Si O O Si O O O Si Si Si O O Si O O O O O O O O O O Si Si O O Si O O O O Hf O Hf O Hf O O O O O O O Hf O O O O Hf O Hf Hf Hf Hf Hf O O O O O O O O Hf Hf O O O O O O O O Hf Hf O O Hf O Hf O O Hf O Hf O Hf O O Hf O Hf O Hf Hf O Hf O O Th Nb O Nb O O O Th O Nb O Nb O Nb O O O Nb O O O O O O O O O", "tags": "111000110111011110001100110111010010110011110001111000000001000001000001122112111111121221121221221122221211112111222112122222222112112122121122111111111111111111111111111", "positions_angstrom": [[9.019, 6.632, 11.992], [3.597, 2.404, 11.755], [6.581, 2.443, 9.6], [8.991, 2.382, 6.113], [5.299, 9.043, 7.012], [9.316, 6.219, 5.027], [10.216, 0.965, 12.009], [6.768, 9.472, 11.896], [4.609, 7.704, 7.595], [0.393, 4.56, 10.007], [6.477, 1.937, 11.136], [8.101, 9.888, 12.69], [9.418, 9.768, 7.375], [10.17, 3.226, 10.618], [7.397, 5.708, 9.977], [2.171, 7.512, 9.759], [3.898, 5.402, 9.545], [3.86, 3.095, 7.9], [1.38, 1.75, 6.472], [6.755, 5.609, 5.02], [0.803, 5.566, 11.211], [4.669, 7.784, 9.2], [10.026, 8.776, 5.026], [5.055, 3.831, 5.761], [7.389, 2.721, 16.559], [4.927, 8.207, 15.351], [8.08, 2.36, 7.467], [3.643, 6.925, 10.119], [0.143, 6.661, 12.223], [0.746, 8.19, 11.86], [10.437, 7.407, 7.225], [8.829, 1.111, 9.679], [5.292, 5.45, 5.693], [2.692, 6.386, 6.044], [2.619, 0.815, 9.203], [8.342, 5.941, 8.653], [6.46, 5.945, 12.458], [9.81, 5.401, 9.149], [0.071, 2.704, 6.386], [8.96, 0.892, 5.409], [1.727, 4.11, 9.222], [9.331, 1.917, 11.028], [0.708, 6.178, 13.647], [1.213, 8.674, 10.355], [9.948, 10.167, 5.876], [8.339, 5.241, 7.212], [8.464, 3.611, 5.194], [7.569, 1.508, 8.71], [7.064, 8.13, 11.049], [9.653, 8.744, 14.568], [3.409, 1.123, 12.772], [4.161, 2.634, 6.378], [5.199, 0.071, 7.527], [8.218, 5.172, 5.593], [0.951, 0.298, 5.874], [2.693, 2.35, 5.707], [10.4, 7.28, 5.594], [2.547, 5.174, 7.137], [3.906, 0.121, 8.506], [10.298, 8.683, 9.602], [8.208, 7.57, 8.494], [5.4, 6.366, 7.06], [3.919, 6.022, 5.01], [6.625, 0.3, 8.235], [1.715, 1.569, 8.036], [3.148, 1.886, 10.294], [4.995, 1.237, 6.401], [9.597, 8.398, 8.224], [3.162, 4.442, 8.465], [3.12, 7.67, 6.938], [1.366, 6.71, 5.192], [7.502, 6.582, 11.372], [4.064, 6.153, 14.221], [1.775, 9.776, 23.63], [1.776, 6.278, 23.634], [2.384, 5.737, 16.346], [3.661, 4.162, 19.486], [1.773, 2.776, 23.63], [4.53, 0.881, 19.523], [4.817, 4.087, 17.823], [1.421, 1.078, 18.955], [2.895, 10.15, 19.435], [9.925, 1.134, 17.801], [5.513, 6.621, 19.996], [9.91, 5.073, 17.737], [4.18, 4.528, 21.62], [4.503, 8.467, 17.928], [9.43, 4.534, 21.619], [2.926, 8.027, 23.206], [9.117, 1.15, 14.773], [6.85, 7.926, 17.338], [9.433, 8.026, 21.621], [5.456, 9.611, 20.058], [2.922, 1.026, 23.203], [6.701, 1.029, 21.817], [5.633, 9.716, 16.514], [0.34, 9.776, 22.1], [5.591, 6.278, 22.105], [9.98, 8.169, 19.414], [9.001, 1.002, 19.545], [9.427, 1.033, 21.618], [1.455, 4.528, 21.816], [9.466, 9.78, 23.568], [9.464, 2.781, 23.57], [8.599, 6.427, 15.515], [9.468, 6.278, 23.576], [2.038, 2.37, 14.829], [1.507, 7.891, 18.804], [3.414, 8.152, 19.545], [8.954, 4.885, 19.439], [6.705, 4.529, 21.814], [7.399, 4.796, 18.05], [8.294, 6.797, 19.576], [8.223, 9.563, 19.478], [4.176, 1.028, 21.62], [7.027, 6.278, 23.633], [4.217, 9.779, 23.578], [6.246, 0.312, 11.137], [6.739, 8.045, 19.32], [8.172, 1.028, 23.202], [7.371, 9.7, 15.667], [4.217, 6.276, 23.574], [8.176, 8.027, 23.204], [1.46, 8.027, 21.814], [2.923, 4.526, 23.204], [7.024, 2.78, 23.631], [6.707, 8.026, 21.816], [5.587, 2.779, 22.104], [7.026, 9.777, 23.631], [8.474, 4.483, 16.015], [7.686, 3.922, 14.172], [5.588, 9.777, 22.105], [9.725, 8.235, 17.451], [5.395, 2.774, 19.974], [0.337, 2.778, 22.101], [0.142, 6.17, 19.982], [8.174, 4.528, 23.204], [1.451, 1.027, 21.814], [0.259, 1.712, 15.955], [0.339, 6.279, 22.104], [0.126, 2.384, 19.988], [1.318, 5.868, 18.055], [4.182, 8.034, 21.623], [4.214, 2.778, 23.572], [4.606, 6.365, 16.698], [6.036, 4.684, 13.934], [3.873, 7.193, 11.692], [4.2, 7.959, 13.467], [1.861, 10.142, 10.074], [4.285, 0.352, 15.535], [0.929, 0.152, 14.618], [2.219, 4.599, 14.192], [5.757, 0.988, 17.922], [9.667, -0.064, 13.587], [1.84, 4.168, 18.76], [2.821, 0.64, 14.455], [3.308, 6.168, 18.892], [6.506, 3.076, 18.087], [7.92, 2.29, 11.805], [2.744, 3.653, 12.248], [0.208, 10.041, 19.961], [8.576, 8.193, 15.992], [6.299, 5.401, 15.666], [5.222, 2.715, 11.793], [3.01, 2.207, 19.494], [2.876, 9.132, 13.816], [5.611, 9.073, 12.952], [7.98, 2.764, 19.418], [10.242, 3.592, 15.621], [4.598, 3.645, 14.305], [1.865, 1.114, 17.081]]}, "run_times": ["melt and quench of 2 cells with the learned potential PET-MAD, 64 runs (171 atoms): 2,318 to 5,538 s each on 4 vCPUs (AMD EPYC, Intel Xeon).", "r²SCAN relaxation, 128 runs (171 atoms): 137 to 704 s each on 16 vCPUs (AMD EPYC, Intel Xeon).", "HSE06 single point, 4 runs (171 atoms): 494 to 1,164 s each on 16 vCPUs (AMD EPYC, Intel Xeon)."]}